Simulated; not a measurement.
{"formula": "Mg4Ag15In", "space_group": "P4/mmm", "property": "plasma frequency and Fermi velocity", "method": {"name": "r²SCAN", "program": "The DFT code and BoltzTraP2 26.3.1", "known_error": "In our tests on 28 metals, its plasma frequencies missed the measured ones by 13% in the median and were mostly too high, most of all in the magnets Fe and FeSn, at 1.7 and 2.6 times the measured."}, "notes": ["BoltzTraP2 interpolated the bands from 1020 irreducible k-points. The sums over the Fermi surface are at 300 K, without spin–orbit coupling. The plasma frequency is Drude's, unscreened. All electrons are taken to have one mean free path λ, which isn't calculated. Correlations that make electrons heavier are left out."], "structure": {"cell": {"a": 4.132, "c": 20.677}, "sites": [["Mg", "2g", 0, 0, 0.2025], ["Mg", "2g", 0, 0, 0.4008], ["Ag", "1c", 0.5, 0.5, 0], ["Ag", "2e", 0, 0.5, 0.5], ["Ag", "2h", 0.5, 0.5, 0.2023], ["Ag", "2h", 0.5, 0.5, 0.4008], ["Ag", "4i", 0, 0.5, 0.1032], ["Ag", "4i", 0, 0.5, 0.3017], ["In", "1a", 0, 0, 0]], "relaxed_in": "r²SCAN", "starting_structure": "a calculated one from the Alexandria database"}, "values": {"plasma_frequency_eV": 7.33, "rms_fermi_velocity_1e5_m_per_s": 11.5, "resistivity_times_mean_free_path_1e-16_ohm_m2": 11.0, "lowest_plasma_frequency_eV": 7.19, "highest_plasma_frequency_eV": 7.4, "resistivity_times_mean_free_path_along_best_axis_1e-16_ohm_m2": 10.7, "resistivity_times_mean_free_path_along_worst_axis_1e-16_ohm_m2": 11.7}, "ground_state": {"method": "r²SCAN", "program": "dft", "energy_above_hull_meV_per_atom": 5, "magnetic_order": "none"}, "notes_on_the_results": {"notes": ["The plasma frequency is 7.40 eV in the ab plane and 7.19 along c, with a root mean square of 7.33. On their own k-mesh, these sums have 0.28 states per eV and atom at the Fermi level.", "The resistivity times λ is 10.7 × 10⁻¹⁶ Ω m² in the ab plane and 11.7 along c, with a harmonic mean of 11.0."]}, "run_times": {"this_property": ["r²SCAN single point with band energies, 11 runs (20 atoms, 128 k-points): from 23 s (bands at 77 k-points) to 1.8 min (bands at 320 k-points) on 16 vCPUs (Intel Xeon), summing to 13 min.", "BoltzTraP2, band interpolation and Boltzmann transport, 5 runs (20 atoms, 12 bands): from 14 s (40 irreducible k-points) to 27 s (1,020 irreducible k-points) on 4 vCPUs (Intel Xeon), summing to 1.8 min.", "Together these used 3.5 vCPU-hours."]}}